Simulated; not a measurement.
{"formula": "Nb2WB2", "space_group": "P4/mbm", "property": "Bader charges", "method": {"name": "r²SCAN, with Bader's analysis of the density", "program": "our DFT code", "known_error": "In our tests on over 100 crystals, our DFT code's and VASP's mean charges of an element differed by 0.01 e in the median, and by about 0.3 e at most, in perchlorates, where our DFT code's match a calculation with all the electrons."}, "notes": ["A Bader charge is not an oxidation state: in a salt it's usually smaller, and in an alloy it also counts how the atoms share the space.", "Our own script averages the atoms' charges, and gives any maximum of the density on a bond between two like atoms of a non-metal or metalloid to those atoms.", "Electrons between the atoms, as in an electride, count as an atom's unless the density has a maximum there.", "The values leave out spin–orbit coupling."], "values": {"mean_charges_e": {"Nb": 1.24, "W": -0.03, "B": -1.22}, "mean_basin_volumes_Å3": {"Nb": 12.2, "W": 16.1, "B": 10.4}}, "structure": {"cell": {"a": 6.11, "c": 3.284}, "sites": [["Nb", "4g", 0.1778, 0.6778, 0], ["W", "2b", 0, 0, 0.5], ["B", "4h", 0.3901, 0.8901, 0.5]], "relaxed_in": "r²SCAN", "starting_structure": "a calculated one from the Alexandria database"}, "ground_state": {"method": "r²SCAN", "program": "our DFT code", "energy_above_hull_meV_per_atom": 0, "magnetic_order": "none"}, "run_times": {"this_property": ["Our DFT code, r²SCAN single point with Bader charges (10 atoms, 704 k-points): 30 s on 4 vCPUs (AMD EPYC)."]}}